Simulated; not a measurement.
{"formula": "C10H12La2O16", "space_group": "P2_1/c", "property": "band gap", "method": {"name": "HSE06, without phonons or spin–orbit coupling, but for the values that name the coupling", "program": "dft", "known_error": "In our tests on crystals other than halides to which it gave 4 to 6 eV, HSE06 missed 14 measured band gaps by 0.4 eV on average, nearly always too narrow, and 28 edges of absorption by as much, either way."}, "notes": ["Coordinates of k are in the reciprocal axes of the conventional cell."], "structure": {"cell": {"a": 6.924, "b": 17.333, "c": 6.827, "beta": 104.97}, "sites": [["La", "4e", 0.2351, 0.0817, 0.4212], ["H", "4e", -0.0012, 0.1904, 0.8073], ["H", "4e", 0.0622, 0.6998, 0.4581], ["H", "4e", 0.2951, 0.7168, 0.0109], ["H", "4e", 0.3613, 0.0982, 0.9194], ["H", "4e", 0.332, 0.6794, 0.2581], ["H", "4e", 0.4795, 0.5499, 0.6558], ["C", "4e", 0.0237, 0.2258, 0.9455], ["C", "4e", 0.0963, 0.5221, 0.4962], ["C", "4e", 0.2449, 0.2232, 0.0528], ["C", "4e", 0.2342, 0.5966, 0.0219], ["C", "4e", 0.2334, 0.6772, 0.1048], ["O", "4e", 0.0328, 0.6964, 0.1002], ["O", "4e", 0.0703, 0.5649, 0.9361], ["O", "4e", 0.083, 0.5703, 0.3577], ["O", "4e", 0.2519, 0.506, 0.6318], ["O", "4e", 0.309, 0.1588, 0.1301], ["O", "4e", 0.3471, 0.2173, 0.555], ["O", "4e", 0.3862, 0.0731, 0.8007], ["O", "4e", 0.3986, 0.5628, 0.0399]], "relaxed_in": "r²SCAN+rVV10", "starting_structure": "a measured one from the Crystallography Open Database"}, "values": {"band_gap_eV": 5.53, "gap_type": "indirect, but nearly direct", "valence_top_at": "zone-boundary point k = (0.5, 0, 0)", "conduction_bottom_at": "Γ", "least_direct_gap_eV": 5.55, "least_direct_gap_at": "zone-boundary point k = (0.5, 0, 0)", "band_gap_with_spin_orbit_eV": 5.53}, "ground_state": {"method": "r²SCAN+rVV10", "program": "dft", "energy_above_hull_meV_per_atom": 126, "band_gap_eV": 4.18, "magnetic_order": "none"}, "notes_on_the_results": {"notes": ["Spin–orbit coupling doesn't change the gap in r²SCAN on this structure, and so is taken not to change HSE06's."]}, "run_times": {"this_property": ["HSE06 single point with band energies (80 atoms, 10 k-points, bands at 6 k-points): 42 s on 32 vCPUs (AMD EPYC).", "r²SCAN single point, 2 runs (80 atoms): 10 s (12 k-points) and 21 s (60 k-points) on 16 vCPUs (AMD EPYC).", "r²SCAN single point with band energies, 2 runs (80 atoms, 12 k-points): 16 s (bands at 12 k-points) and 27 s (bands at 42 k-points) on 16 vCPUs (AMD EPYC).", "r²SCAN+SOC single point with band energies (80 atoms, 12 k-points, with a search for the band edges over many further k-points): 69 s on 16 vCPUs (AMD EPYC).", "Together these used 61 vCPU-minutes.", "Of these, the runs added for a study of the band edges with spin–orbit coupling (methods run: r²SCAN, r²SCAN+SOC) used 38 vCPU-minutes.", "A calculation may also rest on runs that weren't added for it."]}}